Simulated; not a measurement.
{"formula": "LiPr2RuO6", "space_group": "P2_1/c", "property": "band gap", "method": {"name": "HSE06, without phonons or spin–orbit coupling", "program": "our DFT code", "known_error": "In our one test on a magnet of a 4d or 5d metal HSE06's gap was about 2 eV wider than the measured one, and in 44 magnetic insulators of 3d metals it missed by 0.7 eV on average."}, "notes": ["Whether the gap is direct is judged in the zone of the magnetic cell, which is twice as large as the crystal's primitive cell and folds its bands.", "Real 4f levels can lie within the gap, and absorb light below it.", "Excitations within a partly filled d shell can absorb light far below this gap.", "The remaining notes are on the crystal's structure and ground state.", "Pr is calculated as trivalent, with its 4f electrons held in the core, so their moment and levels are left out. Its PAW file is pslibrary's, regenerated with an added f projector that was set by agreement with VASP.", "Pr's filled 4f level can really lie above the anions' bands, and narrow the gap greatly. Pr₂O₃'s measured optical gap is 3.9 eV (quoted by Boust et al., arXiv:2110.00400), while in our test HSE06 gave 5.3 with Pr's 4f shell frozen.", "r²SCAN can choose the wrong magnetic order, or give one to a crystal that really has none."], "caution": "The crystal's structure or ground state is in some doubt; see the notes after the results.", "structure": {"cell": {"a": 5.473, "b": 5.721, "c": 9.477, "beta": 124.96}, "sites": [["Li", "2a", 0, 0, 0], ["Pr", "4e", 0.2356, 0.0617, 0.749], ["Ru", "2d", 0.5, 0, 0.5], ["O", "4e", 0.1684, 0.1918, 0.4564], ["O", "4e", 0.2638, 0.716, 0.4531], ["O", "4e", 0.3429, 0.0232, 0.257]], "relaxed_in": "r²SCAN", "starting_structure": "a calculated one from the Materials Project"}, "values": {"band_gap_eV": 2.56, "gap_type": "direct", "least_direct_gap_eV": 2.56}, "ground_state": {"method": "r²SCAN", "program": "our DFT code", "energy_above_hull_meV_per_atom": 0, "band_gap_eV": 1.28, "magnetic_order_without_4f_moments": "antiferromagnetic"}, "notes_on_the_results": {"notes": ["The remaining notes are on the crystal's structure and ground state.", "The ground state leaves out spin–orbit coupling, which is strong on Ru, and can change or remove the moments, and with them the order and any gap."]}, "run_times": {"this_property": ["Our DFT code, HSE06 single point (40 atoms, 16 k-points, spin-polarised): 7.9 min on 32 vCPUs (Intel Xeon)."]}}